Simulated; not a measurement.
{"formula": "Hg2ZnS3", "space_group": "Cmc2_1", "property": "Seebeck coefficient against doping and temperature", "of": {"carriers": "electrons"}, "method": {"name": "Boltzmann equation at a constant relaxation time, on r²SCAN's bands with spin–orbit coupling", "program": "The DFT code and BoltzTraP2 26.3.1", "known_error": "In our tests on 18 doped crystals with gaps under 1 eV in r²SCAN, it missed 76 measured coefficients by 24 μV/K in the median, and nine in ten by under 100."}, "notes": ["BoltzTraP2 interpolated the bands from 118 k-points that symmetry leaves distinct, and misses further points near the edges by about 2 meV.", "Each mass is that of one parabolic band with as many electrons and the same conductivity or Seebeck coefficient. Those are of the electrons alone, and count the undoped crystal's own among them.", "The values without an axis are for grains of all orientations side by side.", "While one sign of carrier conducts, the coefficient depends on how the relaxation time changes with energy, and not on its length. The second set of values has scattering in proportion to the density of states, which in doped crystals missed measurements by more, nearly always falling short, and sometimes had the wrong sign.", "The highest power factor is sought among the dopings of 10¹⁷ to 10²¹ per cm³ that give the coefficient the carriers' own sign, and leave the Fermi level within 0.5 eV of the gap.", "Doping only moves the Fermi level in the static crystal's bands, which is crude at 10²¹ per cm³. Phonon drag and polarons are left out, and whether the crystal can be so doped or so heated isn't calculated."], "caution": "Some of these results are doubtful; see the notes after them.", "structure": {"cell": {"a": 12.163, "b": 7.035, "c": 6.626}, "sites": [["Hg", "8b", 0.1621, 0.1712, 0], ["Zn", "4a", 0, 0.3397, 0.4985], ["S", "4a", 0, 0.3579, 0.8524], ["S", "8b", 0.1558, 0.1774, 0.3876]], "relaxed_in": "r²SCAN", "starting_structure": "a calculated one from the Alexandria database"}, "values": {"net_doping_per_cm3": [1e+18, 1e+19, 1e+20, 1e+21], "seebeck_coefficient_microvolt_per_K": {"300 K": [-189, -63, null, null], "600 K": [-281, -120, null, null], "900 K": [-300, -166, null, null]}, "seebeck_coefficient_with_scattering_by_density_of_states_microvolt_per_K": {"300 K": [-135, -25, null, null], "600 K": [-216, -61, null, null], "900 K": [-252, -96, null, null]}, "seebeck_coefficient_by_axis_microvolt_per_K": {"a": {"300 K": [-189, -62, null, null], "600 K": [-280, -119, null, null], "900 K": [-297, -165, null, null]}, "b": {"300 K": [-189, -63, null, null], "600 K": [-281, -119, null, null], "900 K": [-298, -166, null, null]}, "c": {"300 K": [-190, -64, null, null], "600 K": [-283, -121, null, null], "900 K": [-305, -168, null, null]}}, "conductivity_over_relaxation_time_1e18_per_ohm_m_s": {"300 K": [0.29, 2.3, null, null], "600 K": [0.25, 2.1, null, null], "900 K": [0.28, 2.0, null, null]}, "conductivity_over_relaxation_time_by_axis_1e18_per_ohm_m_s": {"a": {"300 K": [0.29, 2.3, null, null], "600 K": [0.25, 2.1, null, null], "900 K": [0.28, 1.9, null, null]}, "b": {"300 K": [0.28, 2.3, null, null], "600 K": [0.25, 2.1, null, null], "900 K": [0.27, 1.9, null, null]}, "c": {"300 K": [0.28, 2.3, null, null], "600 K": [0.25, 2.1, null, null], "900 K": [0.28, 2.0, null, null]}}, "undoped_seebeck_coefficient_microvolt_per_K": {"600 K": -422, "900 K": -274}, "undoped_seebeck_coefficient_with_scattering_by_density_of_states_microvolt_per_K": {"600 K": -494, "900 K": -317}, "undoped_seebeck_coefficient_by_axis_microvolt_per_K": {"a": {"600 K": -403, "900 K": -265}, "b": {"600 K": -415, "900 K": -267}, "c": {"600 K": -450, "900 K": -291}}, "undoped_conductivity_over_relaxation_time_1e18_per_ohm_m_s": {"600 K": 0.01, "900 K": 0.14}, "undoped_conductivity_over_relaxation_time_by_axis_1e18_per_ohm_m_s": {"a": {"600 K": 0.01, "900 K": 0.14}, "b": {"600 K": 0.01, "900 K": 0.14}, "c": {"600 K": 0.0098, "900 K": 0.13}}, "undoped_carriers_of_each_sign_per_cm3": {"600 K": 3.5e+16, "900 K": 5.5e+17}, "fermi_level_above_the_conduction_band_bottom_eV": {"300 K": [0.02, 0.16, null, null], "600 K": [-0.03, 0.14, null, null], "900 K": [-0.09, 0.11, null, null]}, "conductivity_mass_in_electron_masses": {"300 K": [0.099, 0.12, null, null], "600 K": [0.11, 0.13, null, null], "900 K": [0.13, 0.14, null, null]}, "seebeck_mass_in_electron_masses": {"300 K": [0.087, 0.099, null, null], "600 K": [0.095, 0.1, null, null], "900 K": [0.1, 0.11, null, null]}, "highest_power_factor_over_relaxation_time_1e10_W_per_m_K2_s": {"300 K": 1.1, "600 K": 3.1, "900 K": 5.6}, "doping_at_that_power_factor_per_cm3": {"300 K": 2e+18, "600 K": 8e+18, "900 K": 2e+19}, "seebeck_coefficient_at_that_power_factor_microvolt_per_K": {"300 K": -137, "600 K": -130, "900 K": -128}, "gap_of_these_bands_eV": 0.62}, "ground_state": {"method": "r²SCAN", "program": "dft", "energy_above_hull_meV_per_atom": 27, "magnetic_order": "none"}, "notes_on_the_results": {"notes": ["The undoped crystal's own electrons and holes change the coefficient by 10 μV/K or more up to 10¹⁸ per cm³ at 900 K, and the second set's often at heavier doping and lower temperature too. Those values hang on the gap, and on giving electrons and holes the same relaxation time. r²SCAN usually makes a gap too narrow. HSE06 gives these bands a gap of 1.25 eV.", "The bands have a gap of 0.62 eV, against a gap of 0.64 eV without spin–orbit coupling.", "Within 0.3 eV of their bottom, the conduction bands have minima at Γ (one valley).", "The undoped values hang on the gap, and the coefficient above all on the assumption that electrons and holes have the same relaxation time. At 600 K they hold only for a perfect crystal, since a real one's defects can outnumber so few carriers. At 300 K the gap is too wide for the sums to give them.", "A null Seebeck coefficient at one doping is where the Fermi level would lie over 0.5 eV beyond the gap, which wasn't calculated.", "The remaining notes are on the crystal's structure and ground state.", "Without spin–orbit coupling, a narrow gap in r²SCAN of a compound of Sb, Te, Hg or Tl can be too wide as well as too narrow."]}, "run_times": {"this_property": ["r²SCAN+SOC single point with band energies, 4 runs (12 atoms, 72 k-points): from 25 s (bands at 26 k-points) to 41 s (bands at 55 k-points) on 16 vCPUs (AMD EPYC), summing to 2.0 min.", "BoltzTraP2, band interpolation and Boltzmann transport (12 atoms, 14 bands, 118 irreducible k-points): 10 s on 4 vCPUs (AMD EPYC).", "BoltzTraP2, band interpolation and search for valleys (12 atoms, 14 bands, 118 irreducible k-points): 7 s on 4 vCPUs (AMD EPYC).", "Together these used 34 vCPU-minutes."]}}